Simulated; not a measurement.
{"formula": "Pb2YSbO6", "space_group": "C2/c", "property": "spin–orbit splittings at the band edges", "method": {"name": "r²SCAN with spin–orbit coupling", "program": "dft", "known_error": "In our tests on 11 semiconductors with no atom heavier than tellurium, r²SCAN's split-off energies were typically 5% under the measured ones (in Carrier and Wei, arXiv:cond-mat/0403409), while its gaps are usually too narrow, and its spin splittings have had only one test against measurement (Sakano et al., arXiv:1205.3005)."}, "notes": ["The bands, and so the gap, were made self-consistent with spin–orbit coupling, with no atom moved.", "The crystal has an inversion, which with time reversal keeps every level twofold, so no band's spins are split.", "Coordinates of k are in the reciprocal axes of the conventional cell.", "The remaining notes are on the crystal's structure and ground state.", "The gap in r²SCAN is typically 20 to 30% too narrow, by our tests.", "With spin–orbit coupling a gap in r²SCAN is usually too narrow, so it needn't be nearer the real one than the gap without."], "values": {"r²SCAN_gap_without_the_coupling_eV": 3.31, "r²SCAN_gap_with_the_coupling_eV": 3.03, "valence_top_at": "near k = (1, 0.12, 0)", "conduction_bottom_at": "zone-boundary point k = (1, 0, 0)", "valence_spin_splitting_meV": 0, "valence_spin_splitting_coefficient_α_eV_Å": 0, "conduction_spin_splitting_meV": 0, "conduction_spin_splitting_coefficient_α_eV_Å": 0}, "structure": {"cell": {"a": 10.228, "b": 5.858, "c": 10.189, "beta": 108.61}, "sites": [["Pb", "8f", 0.1325, 0.2134, 0.6274], ["Y", "4e", 0, 0.2531, 0.25], ["Sb", "4c", 0.25, 0.25, 0], ["O", "8f", 0.1006, 0.204, 0.085], ["O", "8f", 0.149, 0.0363, 0.85], ["O", "8f", 0.157, 0.4853, 0.3844]], "relaxed_in": "r²SCAN", "starting_structure": "a measured one from the Crystallography Open Database"}, "ground_state": {"method": "r²SCAN", "program": "dft", "energy_above_hull_meV_per_atom": 12, "magnetic_order": "none"}, "notes_on_the_results": {"notes": ["Without the coupling, neither edge is a threefold level that lies clear of the other bands, so no split-off energy is given."]}, "run_times": {"this_property": ["r²SCAN+SOC single point with band energies (20 atoms, 32 k-points, with a search for the band edges over many further k-points): 37 s on 16 vCPUs (AMD EPYC)."]}}